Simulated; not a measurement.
{"formula": "BaF2", "space_group": "Fm-3m", "property": "refractive index and optical absorption", "method": {"name": "r²SCAN by independent particles, moved to HSE06's gap, without excitons, local fields, phonons or spin–orbit coupling", "program": "dft", "known_error": "In our tests on 54 crystals with direct gaps over 1.2 eV, it missed the refractive index measured below the gap by 3% on average, while Abbe numbers were about a quarter too high, and absorption near the edge was often only half the measured."}, "notes": ["The onsets rest on HSE06's gap, which is too narrow in such halides, and leave out excitons, which lower a real edge and so take back part of that error. In our tests on five, that gap lay from 1.5 eV under the measured edge of absorption to 0.3 above it.", "The remaining notes are on the crystal's structure and ground state.", "The gap of a halide in r²SCAN is typically 25 to 35% too narrow, by our tests."], "values": {"refractive_index_at_long_wavelengths": 1.5, "electronic_permittivity": 2.26, "refractive_index_at_589_nm": 1.51, "abbe_number": 91, "onset_of_direct_absorption_at_1_per_μm_eV": 8.88, "onset_above_band_gap_eV": 0.12, "onset_of_direct_absorption_at_10_per_μm_eV": 9.39, "direct_absorption_at_589_nm_per_μm": 0, "efficiency_of_an_ideal_solar_cell_0.5_μm_thick_by_direct_absorption_percent": 0.0}, "measured": ["The measured electronic permittivity is 2.12, at 22 °C, by fitting infrared reflectivity spectra (Passerat de Silans et al., arXiv:0905.4710, 2009).", "The measured refractive index is 1.465, for light of 2,000 nm, at 300 K, by refraction through a prism (Leviton et al., arXiv:0805.0090, 2008).", "An index that is measured with visible or near-infrared light lies above its long-wavelength limit, and the more so the nearer the light is to the gap.", "Measured: electronic permittivity 2.15 (fluorite, 298 K).", "Measured: electronic permittivity 2.16.", "Measured: refractive index 1.45 (infrared window).", "Measured: refractive index 1.5 (rounded value).", "Measured: refractive index 1.4744 (cubic, single crystal, at 589 nm, 298 K)."], "structure": {"cell": {"a": 6.195}, "sites": [["Ba", "4a", 0, 0, 0], ["F", "8c", 0.25, 0.25, 0.25]], "relaxed_in": "r²SCAN", "starting_structure": "a measured one from the Crystallography Open Database"}, "ground_state": {"method": "r²SCAN", "program": "dft", "energy_above_hull_meV_per_atom": 0, "magnetic_order": "none"}, "notes_on_the_results": {"notes": ["Every transition is moved up by 1.36 eV, which makes the least direct gap 8.87 eV, as in HSE06. The band gap in HSE06 is 8.76 eV, and without phonons nothing is absorbed between the two.", "The transition across r²SCAN's least direct gap, at Γ, is allowed: its Kane energy 2|p|²/m is 6.2 eV, as a mean over polarisations. That is summed over the 3 transitions within about 0.03 eV of the lowest.", "Up to 16 eV, the mean ε₂, smoothed, has peaks of 1.6 at 10.7 eV, 4.6 at 12.1 eV, 3.1 at 14.1 eV and 2.2 at 15.0 eV."]}, "run_times": {"this_property": ["HSE06 single point with band energies (3 atoms, 5×5×5 k-mesh, bands at 2 k-points): 9 s on 16 vCPUs (Intel Xeon).", "r²SCAN single point with independent-particle optics, 2 runs (3 atoms, 7×7×7 k-mesh): 3 s (1 k-point for the optics, 15 empty bands) and 12 s (20 empty bands) on 4 vCPUs.", "Together these used 3.4 vCPU-minutes."]}}